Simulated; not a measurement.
{"formula": "Ba3Mg4Ge4", "space_group": "Immm", "property": "Bader charges", "method": {"name": "r²SCAN, with Bader's analysis of the density", "program": "our DFT code", "known_error": "In our tests on over 100 crystals, our DFT code's and VASP's mean charges of an element differed by 0.01 e in the median, and by about 0.3 e at most, in perchlorates, where our DFT code's match a calculation with all the electrons."}, "notes": ["Sites are numbered by element in the order of the structure's list, and are given only where an element's atoms differ by 0.05 e or more.", "A Bader charge is not an oxidation state: in a salt it's usually smaller, and in an alloy it also counts how the atoms share the space.", "Our own script averages the atoms' charges, and gives any maximum of the density on a bond between two like atoms of a non-metal or metalloid to those atoms.", "Electrons between the atoms, as in an electride, count as an atom's unless the density has a maximum there."], "caution": "The crystal's structure or ground state is in some doubt; see the notes after the results.", "values": {"mean_charges_e": {"Ba": 1.13, "Mg": 1.42, "Ge": -2.27}, "charges_of_unlike_sites_e": {"Ba1": 1.24, "Ba2": 1.08, "Ge1": -1.79, "Ge2": -2.75}, "mean_basin_volumes_Å3": {"Ba": 27.9, "Mg": 8.9, "Ge": 43.1}}, "structure": {"cell": {"a": 4.903, "b": 7.51, "c": 15.842}, "sites": [["Ba", "2a", 0, 0, 0], ["Ba", "4j", 0.5, 0, 0.3802], ["Mg", "8l", 0, 0.2981, 0.3292], ["Ge", "4h", 0, 0.1756, 0.5], ["Ge", "4i", 0, 0, 0.2182]], "relaxed_in": "r²SCAN", "starting_structure": "a calculated one from the Alexandria database"}, "ground_state": {"method": "r²SCAN", "program": "our DFT code", "energy_above_hull_meV_per_atom": 57, "magnetic_order": "none"}, "notes_on_the_results": {"notes": ["The remaining notes are on the crystal's structure and ground state.", "The ground state's bands, in r²SCAN, touch or overlap only slightly, and that functional can close a real gap."]}, "run_times": {"this_property": ["Our DFT code, r²SCAN single point with Bader charges (11 atoms, 320 k-points): 39 s on 4 vCPUs (AMD EPYC)."]}}